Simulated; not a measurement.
{"formula": "SiO2", "space_group": "C2/c", "property": "relaxed structure and formation energy", "method": {"name": "r²SCAN", "program": "dft", "known_error": "On oxides and halides in our tests, it missed measured formation enthalpies by 0.07 eV per atom and volumes by 1% on average. Its competing phases and elements may have used any of our builds. Put on one zero, their energies agreed within 0.13 meV per atom in nine of ten, but about one magnetic run in fifty ended in another state."}, "notes": ["The hull is built from a list of measured and predicted phases of these elements, in the same method. Most of those were relaxed by a learned potential and then loosely by DFT, which in a few left the potential's cell as it was.", "A label such as O1 counts that element's sites, in the structure's order.", "A crystal with this formula and space group has been made, but this one began from another, predicted structure, and needn't have the same arrangement of atoms.", "The formation energy is relative to diamond Si and O₂ molecules.", "The gap in r²SCAN is typically 20 to 30% too narrow, by our tests."], "structure": {"cell": {"a": 8.9, "b": 4.856, "c": 8.703, "beta": 112.85}, "sites": [["Si", "8f", 0.1877, 0.1343, 0.8132], ["O", "4c", 0.25, 0.25, 0], ["O", "4e", 0, 0.962, 0.25], ["O", "8f", 0.2028, 0.3708, 0.6894]], "relaxed_in": "r²SCAN", "before_relaxation": {"source": "a calculated one from the Alexandria database", "space_group": "C2/c", "cell": {"a": 8.95, "b": 5.005, "c": 8.938, "beta": 111.84}, "sites": [["Si", "8f", 0.1877, 0.1615, 0.8129], ["O", "4c", 0.25, 0.25, 0], ["O", "4e", 0, 0.9294, 0.25], ["O", "8f", 0.2049, 0.4084, 0.702]]}}, "values": {"formation_energy_eV_per_atom": -3.012, "energy_above_hull_meV_per_atom": 9, "cohesive_energy_eV_per_atom": 6.46, "band_gap_eV": 6.44, "gap_is_direct": true, "least_direct_gap_eV": 6.44, "density_g_per_cm3": 2.3, "volume_Å3_per_atom": 14.44, "magnetic_order": "none", "dimensions_of_bonding": 3, "is_polar": false, "nearest_neighbours_Å": {"Si–O": 1.6}, "neighbours": {"Si": "4 O (1 at 1.60, 2 at 1.61 and 1 at 1.62 Å) [SiO₄ tetrahedron]", "O1": "2 Si at 1.60 Å (180° apart)", "O2": "2 Si at 1.61 Å (146° apart)", "O3": "2 Si at 1.61 and 1.62 Å (141° apart)"}, "shortest_distances_of_other_pairs_Å": {"Si–Si": 3.05}, "lowest_mixture_of_other_formulas": [{"formula": "Si6O13", "space_group": "C2/m", "share_of_atoms": 0.745, "formation_energy_eV_per_atom": -2.693, "structure_is_from": "the Materials Project"}, {"formula": "Si5O8", "space_group": "P1", "share_of_atoms": 0.255, "formation_energy_eV_per_atom": -2.453, "structure_is_from": "the Materials Project"}], "energy_above_that_mixture_meV_per_atom": -381}, "measured": ["Measured on SiO2 (phase not stated): band gap 9.0 eV (indirect).", "Measured on SiO2 (amorphous, fused silica): band gap 9.0 eV (298 K).", "Measured on SiO2 (α-quartz, P3121): band gap 8.9 eV.", "Measured on SiO2 (phase not stated): cohesive energy 445.8 kcal/mol (atomization enthalpy of polymeric solid).", "Measured on SiO2 (α-quartz, P3121): cohesive energy 6.41 eV per atom.", "Measured on SiO2 (phase not stated): cohesive energy 6.24 eV per atom (atomization enthalpy at 298 K, from measured heats, thermochemical cycle).", "Measured on SiO2 (amorphous, fused quartz): density 2200 kg/m³ (298 K).", "Measured on SiO2 (tridymite, orthorhombic): density 2.27 g/cm³.", "Measured on SiO2 (phase not stated): density 2.65 g/cm³ (crystalline).", "Measured on SiO2 (alpha, P3121): formation enthalpy -910.94 kJ/mol, or -3.1471 eV/atom (298 K).", "Measured on SiO2 (P3221): formation enthalpy -910.6 kJ/mol (298.15 K, CODATA key value).", "Measured on SiO2 (alpha quartz, P3121): formation enthalpy -910.94 kJ/mol.", "Measured on SiO2 (P42/mnm): optical gap 8.75 eV (single crystal, 290 K, optical absorption threshold).", "Measured on SiO2 (P3221): volume 12.56 Å³/atom (diffraction).", "Measured on SiO2 (P3221): volume 13.03 Å³/atom (diffraction).", "Measured on SiO2 (P3221): volume 12.54 Å³/atom (diffraction)."], "notes_on_the_results": {"notes": ["DFT reaches this structure both by itself and after a learned potential has taken the relaxation's first steps. No distortion of lower symmetry was looked for, except any that an order of spins or orbitals brings, so the crystal may be unstable against one.", "Through its 4 O, Si shares corners with 4 Si (Si–O–Si 141 to 180°).", "The crystal lies 9 meV per atom above another structure of this formula, a measured one (COD 9005017) in space group P3_221. That structure has a formation energy of −3.021 eV per atom and 12.6 Å³ per atom, and is listed with 9 atoms in its primitive cell. On its own mesh of k-points, that structure's gap is 6.6 eV in r²SCAN.", "No moments survive from a start with parallel spins.", "The band gap is direct, at Γ."]}, "run_times": {"relaxation_and_ground_state": ["The learned potential PET-MAD, first guess at the structure, which DFT may not use (12 atoms): 23 s on 4 vCPUs (AMD EPYC).", "r²SCAN single point, 3 runs (12 atoms): from 9 s (64 k-points, spin-polarised) to 12 s (240 k-points) on 4 vCPUs, summing to 32 s.", "r²SCAN relaxation, 2 runs (12 atoms, 7 steps): 10 s (32 k-points) and 12 s (64 k-points) on 4 vCPUs.", "r²SCAN single point with band energies (12 atoms, 64 k-points, bands at 102 k-points): 6 s on 16 vCPUs (AMD EPYC).", "r²SCAN single point with band energies (12 atoms, 64 k-points, bands at 5 k-points): 6 s on 4 vCPUs (AMD EPYC).", "Together these used 7.1 vCPU-minutes."]}}